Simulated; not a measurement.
{"material": "A free film of polar orthorhombic (Pca2₁) Hf0.5Zr0.5O2 with (111) faces, 5 layers of cations thick, at its crystal's own lattice, with 1 × (HF taken up) on each face of the cell", "series": ["A free film of polar orthorhombic (Pca2₁) Hf0.5Zr0.5O2 with (111) faces, 5 layers of cations thick, at its crystal's own lattice, with both faces ended alike. What changes is the ending.", "A free film of a compound in the phase polar orthorhombic (Pca2₁) with (111) faces, 5 layers of cations thick, at its crystal's own lattice, with 1 × (HF taken up) on each face of the cell. What changes is the compound.", "A free film of Hf0.5Zr0.5O2 with faces that come from the fluorite cube's {111}, 5 layers of cations thick, at its crystal's own lattice, with 1 × (HF taken up) on each face of the cell. What changes is the phase and its face.", "A free film of polar orthorhombic (Pca2₁) Hf0.5Zr0.5O2 with (111) faces, 5 layers of cations thick, at its crystal's own lattice, with n × (HF taken up) on each face of the cell. What changes is the number n."], "method": "Plane-wave PAW DFT in VASP 6.6.1, with static nuclei and a 600 eV cutoff, on a neutral periodic film of Zr10Hf10O40F2H2 with 14 Å of vacuum and a dipole correction. It was cut from the crystal's r²SCAN+rVV10 structure (indexed on a cell of 5.248, 5.039 and 5.061 Å at 90.0°, 90.2° and 90.0°), with a face of 7.142 × 7.275 Å at 60.9°. Hf and Zr fill alternate planes, which cross the film. Energies are on a 1×2 k-mesh that is shifted off Γ. Levels are on a 2×2 one with Γ, which can miss a band's edge, and so are HSE06's energies, as differences from r²SCAN+rVV10's. One-shot HSE06 is HSE06's energy and levels on r²SCAN+rVV10's orbitals, without self-consistency. There is no vibrational energy, substrate or electrode. The learned potential PET-MAD, with an electrostatic term of ours, relaxed 887 arrangements of a face on 1 cut of the crystal, with the inside held, and then 47 whole films. It also relaxed 2 starts made from the forms that like films take at another thickness or strain, in a smaller cell or in a like compound, or from its own with Hf and Zr exchanged. With steps from PET-MAD, r²SCAN+rVV10 relaxed 4 structures, and this is the lowest that keeps the phase. The others ended +0.08, +0.24 and +0.33 eV from it. No larger cell was searched, and no other phase unless this film or a like one fell into it. Every atom was free, with no symmetry. The other functionals' values are single points on that structure and on its crystal's. By our own marks, a film keeps its phase if at most a twentieth of its middle layers' bonds break, as few are new, and as vectors they lie within 0.35 Å of the crystal's on average. A bond that moves by over 1.2 Å counts as broken.", "known_errors": ["We have no measured energy for this sort of ending.", "The crystals' ionisation energies in HSE06, one-shot or self-consistent, against 9 from photoemission on oxides and GaN: 7% off on average (our mark is 10%), and 3 are too large in size; the changes between them are 71% off (mark 50%), and 24 of 27 go the right way. This missed our marks.", "A search with twice the effort, from another seed, found a lower form, by over 0.02 J/m², in 3 of 34 films with an ending or moved ions that keep their phase. The largest gain was 0.09 J/m², or 8% of their mean surface energy.", "The records give the forms so found, but a film with no such start may have missed as much.", "With hydrogen on the faces, the levels depend on which of several nearly tied arrangements is lowest. In 33 of our first 94 watered films with several forms, those within 0.1 eV of each other differed by over 0.5 eV in the vacuum's step, and by up to 1.9 eV, or 30% of an ionisation energy.", "In PBEsol, Quantum ESPRESSO's energies for each area differ from VASP's by 1.1% on average, in 82 of our bare films.", "On average over the 306 of our bare Hf0.5Zr0.5O2 films that had both, one-shot HSE06 differs from self-consistent HSE06 by 0.2% in the energy for each area, +0.05 eV (+0.6%) in the ionisation energy and +0.13 eV (+2.4%) in the gap."], "doubts": ["Some of these results are doubtful; see the notes after them."], "thickness_at_the_crystal's_density_nm": 1.47, "r²SCAN+rVV10_phase": "Of the 53 bonds that its middle has as cut, it has broken 0, and it has made 0 new. As vectors they lie 0.13 Å from the crystal's. The coordination there is 6.6. So it keeps its phase.", "energies": {"about": "The film's energy over that of its crystal and the gases, for the area of its two faces, so it's their mean. The cell takes up 2 HF, as free molecules at 0 K.", "excess_energy_J_per_m2": {"r²SCAN+rVV10": 0.862, "r²SCAN": 0.65, "PBEsol": 0.619, "LDA": 0.724, "one-shot HSE06": 0.581, "spread_as_percent_of_the_main_value": 33}, "the_compound's_usual_phase": "monoclinic (P2₁/c)", "the_film's_energy_over_that_phase's_crystal_and_the_gases_meV_per_cation": {"r²SCAN+rVV10": 282.9, "r²SCAN": 238.9, "PBEsol": 230.5, "LDA": 248.4, "one-shot HSE06": 230.7}, "its_own_crystal's_part_of_that_meV_per_cation": {"r²SCAN+rVV10": 38.7, "r²SCAN": 54.6, "PBEsol": 55.2, "LDA": 43.3, "one-shot HSE06": 66.1}, "coverage": "2.20 × (HF taken up) per nm²", "energy_of_the_change_from_the_bare_film_eV": {"for": "each (HF taken up)", "r²SCAN+rVV10": -2.268, "r²SCAN": -2.162, "PBEsol": -2.072, "LDA": -2.454, "one-shot HSE06": -2.023, "methods_agree_on_the_sign": "yes"}}, "r²SCAN+rVV10_stress": {"about": "The film's stress beyond its crystal's, as the mean of its two faces. It's positive where a face would shrink, and x is along the cell's first axis.", "excess_stress_N_per_m": {"xx": 1.11, "yy": 1.24, "xy": 0.3}}, "r²SCAN+rVV10_polarisation": {"the_crystal's_bound_charge_by_formal_charges": "0.87 e on each face of the cell (31 μC/cm²), positive on the bottom", "cations'_mean_shift_against_the_anions_along_x_y_and_the_normal_A": {"in_the_crystal": [0.204, -0.127, -0.16], "in_the_film's_middle": [0.183, -0.105, -0.054]}, "about_that_shift": "The film's is the crystal's, plus the mean change in each middle cation's offset from the centre of the 8 anions that are its nearest in the unstrained crystal. ", "that_shift_in_the_middle_along_the_crystal's_as_percent_of_it": 71}, "levels_eV": {"the_top's_vacuum_over_the_bottom's": {"r²SCAN+rVV10": 1.5, "r²SCAN": 1.51, "PBEsol": 1.36, "LDA": 1.37}, "about_the_edges": "Against the vacuum beside each face. The film's own edges are its last filled and first empty levels, wherever in the film they lie. The crystal's edges are those of the bulk, placed by the mean potential at the middle layers' cations, so they leave out surface states and confinement.", "the_film's_own_edges": {"r²SCAN+rVV10": {"top": {"ionisation_energy": 7.73, "electron_affinity": 4.47}, "bottom": {"ionisation_energy": 6.22, "electron_affinity": 2.97}, "gap": 3.25}, "one-shot HSE06": {"top": {"ionisation_energy": 8.47, "electron_affinity": 4.0}, "bottom": {"ionisation_energy": 6.97, "electron_affinity": 2.5}, "gap": 4.48}}, "the_crystal's_edges": {"r²SCAN+rVV10": {"top": {"ionisation_energy": 8.63, "electron_affinity": 4.08}, "bottom": {"ionisation_energy": 7.13, "electron_affinity": 2.58}, "gap": 4.55}, "one-shot HSE06": {"top": {"ionisation_energy": 9.38, "electron_affinity": 3.6}, "bottom": {"ionisation_energy": 7.88, "electron_affinity": 2.1}, "gap": 5.78}}, "change_in_the_crystal's_ionisation_energy_from_the_bare_film_as_the_faces'_mean": {"r²SCAN+rVV10": 0.57, "one-shot HSE06": 0.57, "methods_agree_on_the_sign": "yes"}}, "r²SCAN+rVV10_structure": {"about": "Coordinations are Hoppe's effective ones, with their weighted bond lengths. An anion's charge is Bader's, with its hydrogens'. A face's anions are those down to 1.2 Å under its outer layer of cations.", "space_group_within_0.05_A": "P1", "its_cut_leaves_two_like_faces": false, "the_crystal": {"coordination": 6.8, "bond_A": 2.139, "bader_charge_e": 2.67, "anions": ["4 O on 3 cations at 2.11 Å, -1.33 e", "4 O on 4 cations at 2.18 Å, -1.35 e"]}, "layers_of_cations_from_the_top": {"coordination": [6.0, 6.5, 6.6, 6.7, 5.9], "bond_A": [2.115, 2.128, 2.129, 2.132, 2.11], "bader_charge_e": [2.67, 2.67, 2.67, 2.67, 2.66]}, "spacings_between_them_A": [2.956, 2.975, 2.974, 2.904], "their_changes_from_the_crystal's_percent": [0.3, 0.9, 0.9, -1.5], "each_face's_anions_and_any_foreign_ones_inside": {"top": ["1 F on 1 cation at 1.96 Å, -0.72 e", "1 O on 2 cations at 1.99 Å, -1.25 e", "4 O on 3 cations at 2.13 Å, -1.32 e", "2 O on 4 cations at 2.19 Å, -1.33 e", "1 OH on 2 cations at 2.16 Å, -0.67 e"], "bottom": ["1 F on 1 cation at 1.97 Å, -0.74 e", "1 O on 2 cations at 2.07 Å, -1.31 e", "4 O on 3 cations at 2.12 Å, -1.32 e", "2 O on 4 cations at 2.17 Å, -1.35 e", "1 OH on 2 cations at 2.19 Å, -0.69 e"]}, "cell_A": [[7.142, 0.0, 0.0], [3.541, 6.355, 0.0], [0.0, 0.0, 29.6]], "fractional_positions": {"F": "0.4409 0.4778 0.7642; 0.5231 0.7545 0.2358", "H": "0.3061 0.3351 0.7577; 0.2642 0.9175 0.2425", "O": "0.2464 0.2699 0.7377; 0.7417 0.9587 0.7259; 0.3035 0.8687 0.7184; 0.8162 0.3184 0.7167; 0.1338 0.6472 0.6961; 0.6701 0.6763 0.6770; 0.5162 0.2703 0.6638; 0.1347 0.1854 0.6627; 0.9326 0.9627 0.6354; 0.4042 0.6411 0.6244; 0.9808 0.5441 0.6208; 0.4778 0.9907 0.6196; 0.8025 0.3375 0.5944; 0.3310 0.3535 0.5749; 0.7859 0.8729 0.5658; 0.1853 0.9481 0.5617; 0.5910 0.6461 0.5345; 0.0610 0.3304 0.5235; 0.6414 0.2304 0.5199; 0.1353 0.6756 0.5198; 0.4591 0.0235 0.4947; 0.9915 0.0363 0.4757; 0.4415 0.5537 0.4637; 0.8445 0.6373 0.4614; 0.2494 0.3313 0.4340; 0.7233 0.0115 0.4241; 0.3033 0.9070 0.4208; 0.7933 0.3622 0.4193; 0.1182 0.7088 0.3858; 0.6510 0.7202 0.3745; 0.1078 0.2326 0.3659; 0.4997 0.3150 0.3609; 0.9022 0.0394 0.3369; 0.3882 0.6879 0.3222; 0.9607 0.5745 0.3215; 0.4470 0.0350 0.3197; 0.7743 0.3856 0.2853; 0.3014 0.3811 0.2723; 0.7791 0.9100 0.2706; 0.1347 0.9962 0.2609", "Hf": "0.9833 0.9950 0.7013; 0.9894 0.4667 0.6935; 0.6580 0.6760 0.6022; 0.6439 0.1710 0.6013; 0.3218 0.3599 0.5009; 0.3105 0.8463 0.4982; 0.9805 0.0465 0.4033; 0.9688 0.5303 0.3983; 0.6435 0.7202 0.2972; 0.6142 0.2137 0.2966", "Zr": "0.4751 0.5390 0.7012; 0.4742 0.0163 0.6949; 0.1442 0.2115 0.5945; 0.1323 0.7056 0.5935; 0.7984 0.9002 0.4971; 0.7883 0.3930 0.4933; 0.4643 0.5808 0.3936; 0.4524 0.0694 0.3923; 0.0858 0.7675 0.3042; 0.1209 0.2546 0.2969"}}, "notes_on_the_results": {"doubts": ["By formal charges, the crystal's polarisation and any moved ions leave over 11 μC/cm² on each face. So its energy and stress include those of the field and the changed polarisation throughout it, and aren't its faces' own."]}, "run_times": ["a crystal's r²SCAN+rVV10 relaxation in VASP, with steps from PET-MAD, 5 runs (12 to 24 atoms): 246 to 776 s each on 16 vCPUs (AMD EPYC, Intel Xeon).", "a search of the faces with the learned potential PET-MAD, 5 runs (60 to 64 atoms): 336 to 770 s each on 16 vCPUs (AMD EPYC).", "a film's r²SCAN+rVV10 relaxation in VASP, with steps from PET-MAD, 7 runs (60 to 64 atoms): 711 to 1,033 s each on 16 vCPUs (AMD EPYC, Intel Xeon).", "relaxations with the learned potential PET-MAD, 3 runs (60 to 64 atoms): 30 to 122 s each on 8 vCPUs (AMD EPYC, Intel Xeon).", "a film's single points in VASP, in r²SCAN+rVV10, r²SCAN, PBEsol and the LDA, with Bader's charges by critic2, 2 runs (60 to 64 atoms): 1,193 to 1,238 s each on 16 vCPUs (AMD EPYC, Intel Xeon).", "a film's one-shot HSE06 single point in VASP, after one in r²SCAN+rVV10, 2 runs (60 to 64 atoms): 1,183 to 1,499 s each on 16 vCPUs (Intel Xeon).", "a crystal's single points in VASP, in r²SCAN+rVV10, r²SCAN, PBEsol and the LDA, with Bader's charges by critic2 (12 atoms): 248 s on 8 vCPUs (AMD EPYC).", "a crystal's one-shot HSE06 single point in VASP, after one in r²SCAN+rVV10, 3 runs (12 atoms): 174 to 248 s each on 8 vCPUs (AMD EPYC).", "a crystal's single points in VASP, in r²SCAN+rVV10, r²SCAN, PBEsol and the LDA, with Bader's charges by critic2, 2 runs (12 atoms): 169 to 322 s each on 16 vCPUs (AMD EPYC).", "a molecule's r²SCAN+rVV10 relaxation in VASP, and its single points in the other functionals (2 atoms): 496 s on 16 vCPUs (AMD EPYC)."]}